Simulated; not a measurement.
{"material": "amorphous Al₇₆Ta₂₄ oxide", "nominal_atomic_percent": {"Al": 27.74, "O": 63.5, "Ta": 8.76}, "how_its_cells_were_made": "The learned potential PET-MAD-S 1.6 cooled 6 melts of about 99 atoms (starting temperature 3700 to 4200 K) at 82 to 93 K/ps, with its pressure corrected to DFT's, to 45% of their starting temperature, and then to 300 K in a few ps. VASP, in r²SCAN+rVV10 without spin, then relaxed each glass's atoms and volume at 0 K. Springs kept the hot anions from pairing. So fast a quench leaves more disorder than a real glass has, and the composition may really crystallise or unmix.", "cells": 6, "density": {"method": "The volume that VASP's r²SCAN+rVV10 gave after the learned potential's quench.", "known_error": "It was 4% from the measured density (root mean square) in 45 oxide glasses and dense films.", "g_per_cm3": 4.85}, "thermal_conductivity": {"method": "Calculated by the harmonic theory of Allen and Feldman, in r²SCAN+rVV10 without spin, by our plane-wave PAW DFT code. That relaxed each cell's atoms again at its volume, to 0.003 eV/Å, and found its force constants by perturbation theory, at 500 eV and Γ. They were interpolated to 4×4×4 wavevectors, with the long-ranged forces of the Born charges. A mode's diffusivity sums its couplings to the others by the heat flux, and we gave that sum's delta function a Gaussian's standard deviation of 1.4 to 1.5 meV, which is four spacings of the lower half of the modes. The modes have Bose–Einstein statistics, and the structure is frozen at every temperature. Anharmonicity, the long free paths of sound waves, any electrons' heat and a film's interfaces are left out.", "known_error": "It usually reads low, and it failed its check on films. For about 55 bulk oxide glasses at room temperature, it gave a median 0.8 of the measured value, and 0.65 to 1.1 for eight in ten. About a quarter of those were measured as diffusivities, which we multiplied by our own heat capacities. For 19 oxide and nitride films the median was 0.8 too, but that range was 0.5 to 1.6, and it predicted the changes between one laboratory's films no better than assuming none. In–Zn and In–Ga–Zn oxides read 0.45 to 0.75, and no oxide of Hf or Zr could be checked. Other temperatures are nearly unchecked, and the cold values can be much lower still, as Si₃N₄'s was at 100 K.", "numerical_tests": "In tests on three to fourteen oxide cells each, other k-points, a higher cutoff or HSE06 moved the value at 300 K by under 2%. Twice the atoms moved Al₂O₃'s by 2%, and SiO₂'s by −1 ± 8%. VASP's force constants, with our own sum, agreed within 3% in two cells.", "at_300_k_w_per_m_k": 1.04, "its_standard_error_over_the_cells": 0.02, "by_cell_at_300_k_w_per_m_k": {"1": 0.962, "2": 1.06, "3": 1.12, "4": 1.03, "5": 1.04, "6": 1.03}, "thermal_diffusivity_at_300_k_mm2_per_s": 0.431, "by_temperature_w_per_m_k": {"100 K": 0.414, "150 K": 0.638, "200 K": 0.812, "250 K": 0.943, "300 K": 1.04, "400 K": 1.17, "500 K": 1.24, "600 K": 1.29}}, "minimum_thermal_conductivity": {"method": "Cahill and Pohl's formula, for comparison, with the speeds of sound from Voigt's averages of VASP's r²SCAN+rVV10 elastic constants. For those a learned potential proposed how the ions follow a strain.", "known_error": "For about 75 oxides and nitrides, the value at 300 K was a median 1.0 times the measured one, and 0.7 to 1.6 for eight in ten. Such cells' Young's moduli average about a fifth under the measured ones, so the speeds are probably a tenth low.", "longitudinal_and_transverse_speeds_km_per_s": [6.2, 3.37], "at_300_k_w_per_m_k": 1.2, "at_high_temperature_w_per_m_k": 1.4}, "thermodynamics": {"method": "Our harmonic sums over the same r²SCAN+rVV10 modes of our DFT code, at constant volume.", "known_error": "They weren't checked against measurements. They leave out anharmonicity, expansion, the glass transition and the configurational entropy.", "heat_capacity_j_per_g_k": {"100 K": 0.165, "150 K": 0.272, "200 K": 0.365, "250 K": 0.44, "300 K": 0.498, "400 K": 0.579, "500 K": 0.628, "600 K": 0.659}, "vibrational_entropy_at_300_k_j_per_k_and_mole_of_atoms": 15.1, "zero_point_energy_mev_per_atom": 85.6}, "vibrations": {"method": "Our sums over the same harmonic r²SCAN+rVV10 modes and Allen–Feldman diffusivities of our DFT code, with the cells pooled. A participation ratio is 1 where all atoms share a mode's energy equally.", "known_error": "They weren't checked against measurements. In four cells of various glasses, VASP's wavenumbers agreed within about 5 cm⁻¹ (root mean square). So small a cell describes the lowest band poorly, and overstates a localised mode's participation ratio.", "columns": ["per cent of the modes", "their mean diffusivity in mm²/s", "per cent of the conductivity at 300 K", "their mean participation ratio at Γ", "per cent of the infrared intensity at Γ, by the Born charges of every cell"], "by_wavenumber_per_cm": {"0 to 100": [5.1, 0.685, 12.0, 0.16, 0.5], "100 to 200": [12.1, 0.478, 19.1, 0.35, 2.5], "200 to 300": [14.9, 0.494, 22.6, 0.46, 6.6], "300 to 400": [14.2, 0.45, 17.7, 0.46, 10.6], "400 to 500": [12.2, 0.387, 11.4, 0.4, 12.7], "500 to 600": [11.3, 0.322, 7.4, 0.37, 16.8], "600 to 700": [9.8, 0.276, 4.4, 0.31, 17.7], "700 to 800": [8.2, 0.264, 2.8, 0.25, 17.1], "800 to 900": [6.8, 0.262, 1.8, 0.21, 9.4], "900 to 1000": [4.4, 0.209, 0.7, 0.11, 5.2], "1000 to 1100": [0.9, 0.137, 0.1, 0.04, 0.9], "1100 to 1200": [0.1, 0.027, 0.0, 0.02, 0.1]}}, "dielectric_response": {"method": "Perturbation theory in r²SCAN+rVV10 by our DFT code, on a shifted 2×2×2 mesh, with the ions' part from the harmonic modes at Γ. One soft mode can dominate that part in a cell, so these are medians over every cell.", "known_error": "These weren't themselves checked against measurements. In 356 oxide cells both constants were a median 2% above those of a method in VASP, whose static constant erred by about 25% against measured oxides. That one was 1.6 to 1.8 times too high for five of nine films with much La or Zr, and only 0.4 to 0.6 of the four highest measured constants, those of Nb₂O₅, SrTa₂O₆, LaLuO₃ and a bismuth borate.", "electronic_dielectric_constant": 3.24, "static_dielectric_constant": 10.5, "mean_born_charges_e": {"Al": 2.94, "O": -1.99, "Ta": 5.18}}, "run_times": ["r²SCAN+rVV10 relaxation, perturbation theory with a field and Allen–Feldman sums in our DFT code, 6 runs (98 to 99 atoms): 369 to 443 s each on 16 vCPUs (AMD EPYC)."]}